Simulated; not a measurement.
{"formula": "Ni9PdPt2", "space_group": "P4/mmm", "property": "band gap", "method": {"name": "HSE06, without phonons or spin–orbit coupling", "program": "dft", "known_error": "In our tests HSE06 closed several narrow gaps, of up to 0.3 eV, and an optical one of 0.75 eV. A zero can also be false where the real crystal has a lower symmetry."}, "notes": ["The remaining notes are on the crystal's structure and ground state.", "r²SCAN can give a metal moments that are too large, or that the real one lacks, and can choose the wrong order."], "values": {"band_gap_eV": 0.0}, "structure": {"cell": {"a": 3.622, "c": 10.835}, "sites": [["Ni", "1a", 0, 0, 0], ["Ni", "2e", 0, 0.5, 0.5], ["Ni", "2g", 0, 0, 0.3332], ["Ni", "4i", 0, 0.5, 0.1665], ["Pd", "1c", 0.5, 0.5, 0], ["Pt", "2h", 0.5, 0.5, 0.3325]], "relaxed_in": "r²SCAN", "starting_structure": "a calculated one from the Alexandria database"}, "ground_state": {"method": "r²SCAN", "program": "dft", "energy_above_hull_meV_per_atom": 14, "band_gap_eV": 0.0, "band_gap_with_spin_orbit_eV": 0.0, "magnetic_order": "ferromagnetic"}, "notes_on_the_results": {"notes": ["Neither spin has a gap at the Fermi level in HSE06."]}, "run_times": {"this_property": ["HSE06 single point with band energies (12 atoms, 128 k-points, bands at 8 k-points, spin-polarised): 1.9 min on 16 vCPUs (AMD EPYC).", "HSE06 single point (12 atoms, 128 k-points, spin-polarised): 48 s on 16 vCPUs (AMD EPYC).", "Together these used 43 vCPU-minutes."]}}